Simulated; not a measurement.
{"formula": "RhPO4", "space_group": "Imma", "property": "effective masses", "method": {"name": "r²SCAN without spin–orbit coupling or phonons, as the bare bands' conductivity masses, averaged over each edge's carriers at 300 K", "program": "The DFT code and BoltzTraP2 26.3.1"}, "notes": ["A carrier's mass is the harmonic mean over directions.", "The distance to the next band is the least at one k-point, among the states within 0.1 eV of the edge.", "Coordinates of k are in the reciprocal axes of the conventional cell.", "The remaining notes are on the crystal's structure and ground state.", "In our tests on compounds of Rh, Ir, Pd, Pt or Au with oxygen or a halogen, the gap in r²SCAN was typically 30 to 50% narrower than HSE06's, which may itself be too wide."], "caution": "Some of these results are doubtful; see the notes after them.", "structure": {"cell": {"a": 10.419, "b": 13.165, "c": 6.413}, "sites": [["Rh", "4a", 0, 0, 0], ["Rh", "8g", 0.25, 0.1314, 0.25], ["P", "4e", 0, 0.25, 0.0808], ["P", "8g", 0.25, 0.5758, 0.25], ["O", "8h", 0, 0.1535, 0.9522], ["O", "8i", 0.1223, 0.25, 0.2267], ["O", "16j", 0.1373, 0.0069, 0.2223], ["O", "16j", 0.2243, 0.1386, 0.5604]], "relaxed_in": "r²SCAN", "starting_structure": "a calculated one from the Materials Project"}, "values": {"electron_mass_mₑ": 1.1, "electron_masses_by_direction_mₑ": {"along b": 0.39, "along a": 12, "along c": 17}, "electron_density_of_states_mass_mₑ": 2.9, "effective_density_of_conduction_states_at_300_K_per_cm3": 1.3e+20, "conduction_bottom_at": "Γ", "distance_to_the_next_conduction_band_eV": 0.06, "hole_mass_mₑ": 3.6, "hole_masses_by_direction_mₑ": {"along b": 3.1, "along c": 3.3, "along a": 4.7}, "hole_density_of_states_mass_mₑ": 4.7, "effective_density_of_valence_states_at_300_K_per_cm3": 2.6e+20, "valence_top_at": "near k = (0.35, 0, 0)", "distance_to_the_next_valence_band_eV": 0.0}, "ground_state": {"method": "r²SCAN", "program": "dft", "energy_above_hull_meV_per_atom": 0, "magnetic_order": "none"}, "notes_on_the_results": {"notes": ["The gap of these bands, 1.51 eV, is well under HSE06's with spin–orbit coupling, 3.14, but HSE06 can overstate the gaps of such compounds, so either may be the nearer."], "on_the_method": {"known_error": "We have no test on bands as narrow as its holes', whose masses depend strongly on the functional, and whose real carriers often hop as small polarons."}}, "run_times": {"this_property": ["r²SCAN single point with band energies, 6 runs (36 atoms, 24 k-points): from 10 s (bands at 31 k-points) to 58 s (bands at 320 k-points) on 16 vCPUs (AMD EPYC), summing to 3.5 min.", "r²SCAN single point with band energies (36 atoms, 24 k-points, bands at 1 k-point): 18 s on 4 vCPUs (AMD EPYC).", "BoltzTraP2, band interpolation and Boltzmann transport (36 atoms, 10 bands, 488 irreducible k-points): 13 s on 4 vCPUs (AMD EPYC).", "Together these used 58 vCPU-minutes."]}}